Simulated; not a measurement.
{"formula": "KEu(SO4)F", "space_group": "P-1", "property": "Bader charges", "method": {"name": "r²SCAN, with Bader's analysis of the density", "program": "our DFT code", "known_error": "In our tests on over 100 crystals, our DFT code's and VASP's mean charges of an element differed by 0.01 e in the median, and by about 0.3 e at most, in perchlorates, where our DFT code's match a calculation with all the electrons."}, "notes": ["A Bader charge is not an oxidation state: in a salt it's usually smaller, and in an alloy it also counts how the atoms share the space.", "Our own script averages the atoms' charges, and gives any maximum of the density on a bond between two like atoms of a non-metal or metalloid to those atoms.", "The remaining notes are on the crystal's structure and ground state.", "r²SCAN can make the volume of a compound of divalent Eu 5% too small.", "r²SCAN puts europium's filled 4f states too high, so the real gap may be much wider than r²SCAN's.", "r²SCAN can choose the wrong magnetic order, or give one to a crystal that really has none."], "caution": "The crystal's structure or ground state is in some doubt; see the notes after the results.", "values": {"mean_charges_e": {"K": 0.88, "Eu": 1.69, "S": 4.06, "O": -1.45, "F": -0.82}, "mean_basin_volumes_Å3": {"K": 19.0, "Eu": 18.9, "S": 3.6, "O": 16.2, "F": 14.6}}, "structure": {"cell": {"a": 5.265, "b": 7.218, "c": 7.518, "alpha": 111.96, "beta": 91.46, "gamma": 111.07}, "sites": [["K", "2i", 0.198, 0.3577, 0.1222], ["Eu", "2i", 0.4408, 0.9353, 0.7192], ["S", "2i", 0.1399, 0.3154, 0.63], ["O", "2i", 0.1604, 0.2273, 0.4217], ["O", "2i", 0.1589, 0.7679, 0.3529], ["O", "2i", 0.2498, 0.5567, 0.7147], ["O", "2i", 0.3003, 0.2508, 0.7428], ["F", "2i", 0.2486, 0.9857, 0.0062]], "relaxed_in": "r²SCAN", "starting_structure": "a calculated one from the Open Quantum Materials Database"}, "ground_state": {"method": "r²SCAN", "program": "our DFT code", "energy_above_hull_meV_per_atom": 68, "magnetic_order": "ferromagnetic", "kind_of_order_is_decided_in_this_method": false}, "notes_on_the_results": {"notes": ["The remaining notes are on the crystal's structure and ground state.", "The magnetic order is undecided, since the lowest states are too close to rank with confidence.", "The gap depends on the order: in r²SCAN and on the same k-points, another state, with opposed spins and no net moment, has a gap that is 0.10 eV wider."]}, "run_times": {"this_property": ["Our DFT code, r²SCAN single point with Bader charges (16 atoms, 192 k-points, spin-polarised): 99 s on 16 vCPUs (Intel Xeon)."]}}